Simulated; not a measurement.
{"formula": "ZnCrRhO4", "space_group": "Imma", "property": "orbital make-up of the electronic states", "method": {"name": "r²SCAN+U (U = 1 eV on Cr), with Löwdin's projections of the states", "program": "our DFT code", "known_error": "In our tests on eleven compounds of Cr to Ni, VASP's U, which acts on other orbitals than our DFT code's, gave the d states 1 to 9 points more of the valence edge, in one made the lowest empty state another band's, and moved the d states' centre up by up to 0.4 eV and the anion's p down by up to 0.6 in the five where those were compared, while another choice of orbitals often changes a share by 10 to 60% of itself."}, "notes": ["Our DFT code projects the states on free atoms' orbitals, made orthogonal by Löwdin's method, and our own script averages over energy, so counts and shares are approximate.", "A shell's centre is the mean energy of the middle 80% of its filled states, over all its element's atoms, and its marks are the means around their 10% and 90% points. Its count includes its share of the bonds, so a formally empty shell has one too.", "What a shell has below the lowest energy that is counted, as in the 2s bands of N, O and F, is left out, so its count can be short.", "In our tests against measurement (in arXiv:1505.05245 and arXiv:2007.11150), r²SCAN put the d states of Zn and Cd 1.6 to 3.2 eV too high.", "Energies are from the valence-band top, and states are counted down to −12 eV, or −17 for Zn 3d. A shell may have gaps between its marks, so its centre is a mean and needn't be a level. Weight in a distant band can pull a mark far out, and the centre too.", "The U lowers the filled states of the shell that it acts on and raises the empty ones, so these figures depend on its size.", "The shares of the highest filled and the lowest empty state are means over any states that are degenerate with them. Those within 0.3 eV can differ, since a flatter band nearby can outweigh that state.", "The rest of the states lies in shells that aren't named, such as most elements' outer s, or in no orbital, as between the atoms. Most metals' empty p shells aren't projected on, so their neighbours' counts and shares take in part of that weight.", "The remaining notes are on the crystal's structure and ground state.", "In our tests on oxides, the gap in r²SCAN with a U missed measured ones by 0.5 eV on average, and was about as often too wide as too narrow.", "r²SCAN+U can choose the wrong magnetic order, or give one to a crystal that really has none."], "structure": {"cell": {"a": 5.887, "b": 6.036, "c": 8.395}, "sites": [["Zn", "4e", 0, 0.25, 0.6299], ["Cr", "4c", 0.25, 0.25, 0.25], ["Rh", "4a", 0, 0, 0], ["O", "8h", 0, 0.0254, 0.2444], ["O", "8i", 0.2333, 0.25, 0.013]], "relaxed_in": "r²SCAN+U (U = 1 eV on Cr)", "starting_structure": "a calculated one from the Alexandria database"}, "values": {"filled_shells": {"Zn 3d": {"electrons_per_atom": 9.9, "centre_eV": -5.95, "lower_mark_eV": -7.0, "upper_mark_eV": -3.9}, "Cr 3d": {"electrons_per_atom": 4.1, "centre_eV": -2.91, "lower_mark_eV": -6.4, "upper_mark_eV": -1.0}, "Rh 4d": {"electrons_per_atom": 7.3, "centre_eV": -2.38, "lower_mark_eV": -6.5, "upper_mark_eV": -0.4}, "O 2p": {"electrons_per_atom": 5.1, "centre_eV": -4.71, "lower_mark_eV": -7.0, "upper_mark_eV": -1.9}}, "shares_within_0.3_eV_of_the_valence_band_top_percent": {"Rh 4d": 63, "O 2p": 32, "Cr 3d": 2, "Zn 3d": 1, "the rest": 2}, "shares_within_0.3_eV_of_the_conduction_band_bottom_percent": {"Rh 4d": 57, "O 2p": 18, "Cr 3d": 3, "the rest": 21}, "shares_of_the_highest_filled_state_percent": {"Rh 4d": 62, "O 2p": 36, "Zn 3d": 1, "the rest": 1}, "shares_of_the_lowest_empty_state_percent": {"Rh 4d": 60, "O 2p": 16, "the rest": 24}}, "ground_state": {"method": "r²SCAN+U", "program": "our DFT code", "energy_above_hull_meV_per_atom": 0, "magnetic_order": "antiferromagnetic"}, "run_times": {"this_property": ["Our DFT code, r²SCAN+U single point with density of states (28 atoms, 75 k-points, 864-point k-mesh for the density of states, spin-polarised): 3.6 min on 16 vCPUs (Intel Xeon)."]}}